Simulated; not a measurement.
{"formula": "La12Co6Sn", "space_group": "Im-3", "property": "Bader charges", "method": {"name": "r²SCAN, with Bader's analysis of the density", "program": "our DFT code", "known_error": "In our tests on over 100 crystals, our DFT code's and VASP's mean charges of an element differed by 0.01 e in the median, and by about 0.3 e at most, in perchlorates, where our DFT code's match a calculation with all the electrons."}, "notes": ["A Bader charge is not an oxidation state: in a salt it's usually smaller, and in an alloy it also counts how the atoms share the space.", "Our own script averages the atoms' charges, and gives any maximum of the density on a bond between two like atoms of a non-metal or metalloid to those atoms.", "Electrons between the atoms, as in an electride, count as an atom's unless the density has a maximum there.", "The values leave out spin–orbit coupling.", "The remaining notes are on the crystal's structure and ground state.", "r²SCAN puts the magnetic metals Cr, Fe and Co too low in energy beside many of their compounds, so one that has been made can seem unstable, most of all where that element is among its competing phases.", "r²SCAN can give a metal moments that are too large, or that the real one lacks, and can choose the wrong order."], "caution": "The crystal's structure or ground state is in some doubt; see the notes after the results.", "values": {"mean_charges_e": {"La": 0.88, "Co": -1.34, "Sn": -1.9}, "mean_basin_volumes_Å3": {"La": 28.2, "Co": 22.6, "Sn": 48.3}, "electrons_outside_the_atoms_per_formula_unit": 0.61}, "structure": {"cell": {"a": 10.196}, "sites": [["La", "24g", 0, 0.1913, 0.3103], ["Co", "12e", 0.1111, 0, 0.5], ["Sn", "2a", 0, 0, 0]], "relaxed_in": "r²SCAN", "starting_structure": "a calculated one from the Alexandria database"}, "ground_state": {"method": "r²SCAN", "program": "our DFT code", "energy_above_hull_meV_per_atom": 59, "magnetic_order": "ferrimagnetic", "kind_of_order_is_decided_in_this_method": false}, "notes_on_the_results": {"notes": ["The density has maxima away from the nuclei, whose 0.61 electrons per formula unit belong to no atom.", "The remaining notes are on the crystal's structure and ground state.", "The magnetic order is undecided, since the lowest states are too close to rank with confidence.", "A non-collinear magnetic order, of which none was calculated, is likely to be lower."]}, "run_times": {"this_property": ["Our DFT code, r²SCAN single point with Bader charges (19 atoms, 6×6×6 k-mesh, spin-polarised): 2.3 min on 16 vCPUs (AMD EPYC)."]}}